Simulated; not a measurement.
{"formula": "YMgGa3", "space_group": "I-4m2", "property": "orbital make-up of the electronic states", "method": {"name": "r²SCAN, with Löwdin's projections of the states", "program": "our DFT code", "known_error": "In our tests on 61 crystals, our DFT code and VASP agreed within 0.05 eV on a centre and 1 point on a share nine times in ten, but another choice of orbitals often changes a share by 10 to 60% of itself, and typically moves a centre by 0.1 eV, or by 0.3 for an early metal's d and 0.7 for a metal's p."}, "notes": ["Our DFT code projects the states on free atoms' orbitals, made orthogonal by Löwdin's method, and our own script averages over energy, so counts and shares are approximate.", "A shell's centre is the mean energy of the middle 80% of its filled states, over all its element's atoms, and its marks are the means around their 10% and 90% points. Its count includes its share of the bonds, so a formally empty shell has one too.", "Energies are from the Fermi level, and states are counted down to −17 eV. A shell may have gaps between its marks, so its centre is a mean and needn't be a level. Weight in a distant band can pull a mark far out, and the centre too.", "Densities of states are of both spins, and are converged to about 5%, except beside narrow peaks and in dips. Those at the Fermi level are averaged over about 0.1 eV, so beside a steep edge they take in its tail.", "The rest of the states lies in shells that aren't named, such as most elements' outer s, or in no orbital, as between the atoms. Most metals' empty p shells aren't projected on, so their neighbours' counts and shares take in part of that weight.", "The d shell of Y is wide enough to take in part of the neighbours' states, so its weight in the filled states and at the Fermi level can be too high."], "structure": {"cell": {"a": 4.165, "c": 11.369}, "sites": [["Y", "2a", 0, 0, 0], ["Mg", "2c", 0, 0.5, 0.25], ["Ga", "2d", 0, 0.5, 0.75], ["Ga", "4e", 0, 0, 0.3938]], "relaxed_in": "r²SCAN", "starting_structure": "a calculated one from the Alexandria database"}, "values": {"filled_shells": {"Y 4d": {"electrons_per_atom": 2.1, "centre_eV": -2.32, "lower_mark_eV": -7.1, "upper_mark_eV": -0.3}, "Ga 4s": {"electrons_per_atom": 1.1, "centre_eV": -7.2, "lower_mark_eV": -9.8, "upper_mark_eV": -2.8}, "Ga 4p": {"electrons_per_atom": 2.5, "centre_eV": -3.41, "lower_mark_eV": -7.8, "upper_mark_eV": -1.1}}, "states_at_the_fermi_level_per_eV_per_atom": 0.48, "mean_states_per_eV_per_atom_in_ranges_from_the_fermi_level": {"−1.5 to 0 eV": 0.29, "−0.3 to 0 eV": 0.39, "0 to 0.3 eV": 0.39, "0 to 1.5 eV": 0.42}, "shares_at_the_fermi_level_percent": {"Y 4d": 42, "Ga 4p": 35, "Ga 4s": 17, "the rest": 7}, "states_at_the_fermi_level_per_eV_per_atom_of_its_element": {"Y 4d": 1.0, "Ga 4s": 0.13, "Ga 4p": 0.28}}, "ground_state": {"method": "r²SCAN", "program": "our DFT code", "energy_above_hull_meV_per_atom": 69, "magnetic_order": "none"}, "notes_on_the_results": {"notes": ["Within 1.5 eV of the Fermi level the density of states, per eV and atom and averaged over about 0.1 eV, is highest (0.75) at the upper end of that range. Within 1.5 eV of the Fermi level it is lowest (0.22) at −0.90 eV.", "The remaining notes are on the crystal's structure and ground state.", "Another structure of this formula, one from Alexandria in space group Cmcm, lies 62 meV per atom below the crystal."]}, "run_times": {"this_property": ["Our DFT code, r²SCAN single point with density of states (5 atoms, 9×9×9 k-mesh, 17×17×17 k-mesh for the density of states): 85 s on 4 vCPUs (Intel Xeon)."]}}